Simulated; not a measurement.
{"formula": "RbPdTeO6", "space_group": "P312", "property": "band gap", "method": {"name": "HSE06, without phonons or spin–orbit coupling", "program": "The DFT code, with its own PAW data", "known_error": "We have no test on such magnets, and in our tests on 44 magnetic insulators of 3d metals HSE06 missed the measured gap by 0.7 eV on average."}, "notes": ["HSE06 with spin–orbit coupling isn't set up here for magnets.", "Spin–orbit coupling, which is left out, may change this gap.", "The remaining notes are on the crystal's structure and ground state.", "Without a U, r²SCAN can turn an insulating oxide or halide with moments into a metal.", "r²SCAN can give a metal moments that are too large, or that the real one lacks, and can choose the wrong order."], "caution": "Some of these results are doubtful; see the notes after them.", "structure": {"cell": {"a": 5.177, "c": 6.441}, "sites": [["Rb", "1a", 0, 0, 0], ["Pd", "1d", "1/3", "2/3", 0.5], ["Te", "1f", "2/3", "1/3", 0.5], ["O", "6l", 0.3798, 0.0057, 0.67]], "relaxed_in": "r²SCAN", "starting_structure": "a calculated one from the Alexandria database"}, "values": {"band_gap_eV": 0.5, "gap_type": null, "least_direct_gap_eV": null, "band_gap_with_spin_orbit_eV": null, "sizes_of_the_largest_moments_within_atomic_spheres_μB": {"Pd": 0.27, "O": 0.24}}, "ground_state": {"method": "r²SCAN", "program": "dft", "energy_above_hull_meV_per_atom": 85, "band_gap_eV": 0.0, "band_gap_with_spin_orbit_eV": 0.0, "magnetic_order": "ferromagnetic", "kind_of_order_is_decided_in_this_method": false}, "notes_on_the_results": {"notes": ["By itself the majority spin has a gap of 3.37 eV, and the minority spin one of 0.50.", "The band edges were sought over the whole zone, but the least direct gap wasn't.", "HSE06's state is the lowest that the DFT code found in a search among other orbitals, spin states and valences, in the ground state's cell and magnetic order.", "It lies 5.4 meV per atom below the state that HSE06 reaches without a search, which has no gap.", "Atoms of O whose moments are alike in size in r²SCAN, at about 0.11 μB, have from 0.03 to 0.24 μB in it.", "Its electrons have less symmetry than the structure, which wasn't relaxed in that state.", "A distortion would probably widen the gap.", "The search can miss a lower state, and doesn't try orders of the charges or orbitals that need a larger cell.", "The gap is from a k-mesh of 135 points, and changes by under 1% on one of 336.", "HSE06 can hold up moments and open a false gap in a compound of a 4d or 5d metal that is really a metal, as many ruthenates and molybdates are.", "The remaining notes are on the crystal's structure and ground state.", "The magnetic order is undecided, since the lowest states are too close to rank with confidence.", "The Pd ions lie on a symmetry axis and, by a rough count from the net moment, may have their d level partly filled. Uniform strains that split it led to no clearly lower state, but no run started from a Jahn–Teller distortion that alternates from ion to ion. So r²SCAN could have missed a gap that needs such a distortion, or an order of the orbitals or charges."]}, "run_times": {"this_property": ["HSE06 single point (9 atoms, 135 k-points, spin-polarised): 2.0 min on 16 vCPUs (Intel Xeon).", "HSE06 search for a lower state of the electrons (9 atoms, 135 k-points, spin-polarised): 17 min on 16 vCPUs (Intel Xeon).", "HSE06 single point with a search for the band edges (9 atoms, 135 k-points, spin-polarised): 59 s on 16 vCPUs (Intel Xeon).", "HSE06 single point with a search for the band edges, on a denser k-mesh (9 atoms, 336 k-points, spin-polarised): 2.5 min on 16 vCPUs (Intel Xeon).", "Together these used 6.1 vCPU-hours."]}}